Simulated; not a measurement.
{"formula": "ErRhSn", "space_group": "P-62m", "property": "surface energy and work function", "of": {"face": "(1 0 -1 0)", "termination": "Er, with Rh at 0.46 Å beneath it as cut"}, "method": {"name": "r²SCAN on a slab", "program": "our DFT code", "known_error": "In our r²SCAN tests, work functions were 0.2 eV too low on average and up to 0.7 (37 faces of 16 crystals), and five elements' mean surface energies within 21% of measurement; compounds' are untested."}, "notes": ["The surface stress is rough: in our test on one face of a metal, it went from 0.8 to 1.9 N/m with the mesh and the thickness.", "The cut breaks 14.3 Er–Rh (2.96 Å), 14.3 Er–Sn (3.12 Å) and 7.1 Rh–Sn (2.81 Å) bonds per nm², for the two new faces together.", "The slab is bare and stoichiometric. A learned potential (PET-OMat) chose its cut and starting positions, from which r²SCAN relaxed it. A reconstruction may have been missed, and no other thickness was tried.", "The values leave out spin–orbit coupling.", "The remaining notes are on the crystal's structure and ground state.", "Er is calculated as trivalent, with its 4f electrons held in the core, so their moment and levels are left out. Its PAW file is pslibrary's, regenerated with an added f projector that was set by agreement with VASP.", "The ground state's values with spin–orbit coupling are our DFT code's without it, plus the changes that VASP finds in r²SCAN, since our DFT code can't add it with our PAW files that hold 4f electrons in the core."], "caution": "The crystal's structure or ground state is in some doubt; see the notes after the results.", "values": {"surface_energy_J_per_m2": 1.45, "work_function_eV": 3.69, "tensile_surface_stress_averaged_over_directions_N_per_m": 1.6, "outer_atoms_move_out_from_slab_middle_A": {"Er": -0.24}}, "structure": {"cell": {"a": 7.556, "c": 3.713}, "sites": [["Er", "3f", 0.4034, 0, 0], ["Rh", "1a", 0, 0, 0], ["Rh", "2d", "1/3", "2/3", 0.5], ["Sn", "3g", 0.7347, 0, 0.5]], "relaxed_in": "r²SCAN", "starting_structure": "a measured one from the Crystallography Open Database", "slab": {"atoms": 18, "thickness_A": 13.1, "surface_cell": {"a": 3.71, "b": 7.56, "gamma": 90.0}}}, "ground_state": {"method": "r²SCAN", "program": "our DFT code", "energy_above_hull_meV_per_atom": 0, "magnetic_order_without_4f_moments": "none"}, "notes_on_the_results": {"notes": ["Another cut of this face gives 1.44 J/m².", "The remaining notes are on the crystal's structure and ground state.", "Learned potentials relaxed some other structures of this formula and put them higher, and DFT didn't calculate them, so one may still be lower."]}, "run_times": {"this_property": ["The learned potential PET-OMat, first guess at the structure, which DFT may not use (9 atoms): 9 s on 4 vCPUs (AMD EPYC).", "The learned potential PET-OMat, screening and relaxations of candidate slabs, 3 runs (at most 112 atoms): from 43 s (1 face) to 5.2 min (10 faces) on 16 vCPUs (AMD EPYC), summing to 7.1 min.", "Our DFT code, r²SCAN relaxation in a fixed cell, 5 runs (cell with vacuum): from 43 s (18 atoms, 50 k-points, 5 steps) to 93 s (36 atoms, 30 k-points, 6 steps) on 16 vCPUs (AMD EPYC), summing to 5.4 min.", "Our DFT code, r²SCAN single point, 6 runs: from 34 s (18 atoms, 120 k-points, cell with vacuum) to 80 s (36 atoms, 60 k-points, cell with vacuum) on 16 vCPUs (AMD EPYC), summing to 5.7 min.", "Our DFT code, r²SCAN single point, 3 runs (9 atoms): from 1.7 min (1,200 k-points) to 1.9 min (1,350 k-points) on 4 vCPUs (AMD EPYC), summing to 5.4 min.", "Together these used 5.2 vCPU-hours.", "These runs were for 5 cuts of its faces together."]}}